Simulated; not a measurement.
{"formula": "YbOBr", "space_group": "P4/nmm", "property": "effective masses", "method": {"name": "r²SCAN+rVV10 without spin–orbit coupling or phonons, as the bare bands' conductivity masses, averaged over each edge's carriers at 300 K", "program": "The DFT code and BoltzTraP2 26.3.1", "known_error": "We have no test on magnets or on bands as narrow as its electrons', whose masses depend strongly on the functional, and whose real carriers often hop as small polarons."}, "notes": ["A carrier's mass is the harmonic mean over directions.", "The distance to the next band is the least at one k-point, among the states within 0.1 eV of the edge.", "A density-of-states mass is that of one band with both spins which would hold as many carriers.", "Spin–orbit coupling on its heavy atoms can change the masses markedly.", "The moments are held in their order, which a real crystal may have lost at 300 K. Another order, even of nearly the same energy, can halve or double a heavy mass.", "Values are capped at 50 mₑ. A heavier mass is only rough, and the interpolation's noise can make it far too light.", "The remaining notes are on the crystal's structure and ground state.", "r²SCAN binds trivalent Yb too weakly, by about 0.6 eV for each Yb atom beyond its usual error, and divalent YbCl₂ by 0.4, in our tests against measurement. It also puts Yb's filled 4f levels too high, which narrows the gap of a compound of divalent Yb or closes it.", "The ground state's two gaps alone don't show whether spin–orbit coupling has inverted the bands.", "Beside the open 4f shell of trivalent Ce, Eu or Yb, the gap in r²SCAN+rVV10 usually opens at the 4f levels, and was 4 to 8 times too narrow in our tests on five oxides.", "r²SCAN+rVV10 can choose the wrong magnetic order, or give one to a crystal that really has none."], "caution": "Some of these results are doubtful; see the notes after them.", "values": {"electron_mass_mₑ": 7.3, "electron_masses_by_direction_mₑ": {"in the ab plane": 4.9, "along c": "over 50"}, "electron_density_of_states_mass_mₑ": 6.3, "effective_density_of_conduction_states_at_300_K_per_cm3": 3.9e+20, "conduction_bottom_at": "Z", "distance_to_the_next_conduction_band_of_its_spin_eV": 0.0, "distance_to_the_conduction_bottom_of_the_other_spin_eV": 4.36, "hole_mass_mₑ": 2.3, "hole_masses_by_direction_mₑ": {"in the ab plane": 1.6, "along c": 9.7}, "hole_density_of_states_mass_mₑ": 2.4, "effective_density_of_valence_states_at_300_K_per_cm3": 9.2e+19, "valence_top_at": "Γ", "distance_to_the_next_valence_band_of_its_spin_eV": 0.0, "distance_to_the_valence_top_of_the_other_spin_eV": 0.23}, "structure": {"origin_choice": 2, "cell": {"a": 3.746, "c": 8.318}, "sites": [["Yb", "2c", 0.25, 0.25, 0.1362], ["O", "2a", 0.75, 0.25, 0], ["Br", "2c", 0.25, 0.25, 0.6687]], "relaxed_in": "r²SCAN+rVV10", "starting_structure": "a measured one from the Crystallography Open Database"}, "ground_state": {"method": "r²SCAN+rVV10", "program": "dft", "energy_above_hull_meV_per_atom": 5, "magnetic_order": "ferromagnetic", "kind_of_order_is_decided_in_this_method": false}, "notes_on_the_results": {"notes": ["The conduction band comes within 0.02 eV of its bottom at Γ too.", "Electrons, whose edge lies at Z: 4.92 mₑ in the ab plane and 640 along c, with a harmonic mean of 7.35. Their band comes within 0.02 eV of that edge at Γ, where the gap counts as direct. Their density-of-states mass, that of one band with both spins which would hold as many carriers as all their valleys do, is 6.27 mₑ. At the edge's own wavevector, the next band of its spin lies 0.02 eV higher. Among the states within 0.1 eV of the edge, that vertical distance falls to zero. The other spin's edge lies about 4.36 eV higher.", "Two bands of one spin meet at the valence top.", "The gap of these bands, 0.28 eV, is well under HSE06's, 3.61, so their edges may be other states than the real ones, or have other shapes.", "The remaining notes are on the crystal's structure and ground state.", "The crystal lies 5 meV per atom above another structure of this formula, one built by analogy with a form of YbOCl, in space group R-3m.", "The magnetic order is undecided, since the lowest states are too close to rank with confidence."]}, "run_times": {"this_property": ["r²SCAN+rVV10 single point with band energies, 5 runs (6 atoms, 512 k-points, spin-polarised): from 12 s (bands at 71 k-points) to 28 s (bands at 320 k-points) on 16 vCPUs (AMD EPYC), summing to 1.8 min.", "r²SCAN+rVV10 single point with band energies (6 atoms, 512 k-points, bands at 19 k-points, spin-polarised): 45 s on 4 vCPUs (AMD EPYC).", "BoltzTraP2, band interpolation and Boltzmann transport (6 atoms, 8 bands, 216 irreducible k-points): 13 s on 4 vCPUs (AMD EPYC).", "Together these used 32 vCPU-minutes."]}}